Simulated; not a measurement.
{"film": "amorphous In–Zn oxide (In:Zn = 1:3)", "defect": "one added H", "method": "Plane-wave PAW DFT in VASP 6.6.1, with the potentials In_d, Ga_d_GW, Zn, O and H, at 450 eV, in a periodic amorphous cell of about 72 metal atoms, made self-consistent at the one k-point (¼, ¼, ¼). Each run begins with a rough one in PBEsol, which in a charged cell gives a BRMIX warning, as it starts from neutral atoms. Every run is a single point at a structure that r²SCAN relaxed in our DFT code, in a cell that a learned potential had quenched. A defect's structure is a minimum from a search about one site. It needn't be the lowest there, nor its charge the stable one. The cell has one defect for about 100 O, and a uniform background cancels any charge. Its O are matched to the perfect film's by the least movement, which also names any vacant site, and a distance from the defect is from the nearest of that site and its H. r²SCAN and LAK are meta-GGAs, and HSE06 is a screened hybrid. A quadrupole coupling, as NMR sees it, is C_Q = eQV_zz/h, where V_zz is the largest principal value in size of the electric field gradient at the nucleus, with the atoms at rest and no spin. η is that tensor's asymmetry, from 0 to 1, and near 1 the sign of C_Q means little. Q is 2.85783 for ²H, −25.58 for ¹⁷O, 772 for ¹¹⁵In, 107 for ⁷¹Ga and 122 for ⁶⁷Zn, in mb (Pyykkö, Mol. Phys. 116, 1328, 2018), the last good to 8%. The cores are frozen, so their polarisation is left out. The atoms described are any H, any hydroxyl's O, the nearest metal to any H on metal and, where electrons are trapped, the nearby metal or pair of metals whose spheres gain most s electrons in r²SCAN. Beside an H, those must also match the metals that hold the electrons in our DFT code. If that leaves no O or no metal, the most changed one is added, which is that within 4 Å whose 1s level the defect moves most, up or down. In, Ga and Zn count as bonded to O within 2.65, 2.35 and 2.5 Å, and to H within 2.45, 2.2 and 2.25, and H to O within 1.3.", "film's_making": "The film is modelled by 7 cubic, periodic and stoichiometric cells of 153 atoms, with no surface and no hydrogen of their own. A learned potential cooled each from a melt, at 30 K/ps from 1,900 to 700 K, at no pressure. Most compositions were cooled more slowly, but those like this one then tend to crystallise. 3 more of this film's cells were dropped for beginning to crystallise. r²SCAN relaxed the cells to zero pressure, though a cube keeps a shear stress of about 1 GPa, and aged them: it put a vacancy (neutral, and +2) or a proton at each O, or a hydride beside each metal atom, relaxed, undid that and relaxed again, and kept any form that was over 0.04 eV lower with no O–O or metal–metal bond. A wider search can still find lower ones. A sputtered or ALD film isn't made so, and its structure may differ.", "known_errors": "Against PySCF's r²SCAN with all electrons in 11 small molecules, the gradients at In, Ga and Zn were on average 10 to 12% too small with the usual potentials, and 2 to 4% with semicore ones, which free the next s and p shells. With either they were about 4% too small at O, and 3% too large at H. In four cells of amorphous InGaZnO₄, semicore potentials raised In's by 10%, Ga's by 9% and Zn's by 4%. No value here is corrected for that. In five defects' cells with the usual potentials, a cutoff of 600 eV or four k-points moved an element's in r²SCAN by under 1% on average. No larger cell was tried, and no second code has repeated a film.", "lab_check": "Against seven measured couplings of Zn, Ga and O in crystalline oxides and hydroxides, r²SCAN's median miss was 20%, which misses our bar of 15%, LAK's 20% and HSE06's 18%. r²SCAN's were 20 to 26% too small at three Ga, 43% at the one Zn, and up to 17% too large at three O. With semicore potentials, which we tried afterwards, its median miss was 18%. We found none at In or H, or in a film.", "series": "Quadrupole couplings: added H atoms in amorphous In–Zn oxide (In:Zn = 1:3)", "cell": {"name": "cell 7, site 129", "atoms_with_no_defect": "In18 Zn54 O81", "side_Å": 12.42, "film's_density_g/cm³": 6.03}, "charge": "−1", "hydrogen_is": "H on metal", "atoms_within_4_Å_of_the_defect_or_described_below,_by_their_numbers_in_this_cell,_xyz_in_Å": "H 153: 0.00 0.00 0.00; Zn 36: 0.09 0.67 1.39; Zn 69: 1.41 0.10 -1.16; Zn 23: -1.47 -1.22 -0.96; O 104: 0.39 -1.55 -1.43; O 142: -2.26 0.58 -0.97; O 95: 0.97 2.06 -1.22; Zn 59: -1.02 2.00 -1.51; O 79: 0.19 -0.99 2.53; O 129: -1.49 1.87 1.58; O 145: -2.46 -1.36 0.95; O 152: 1.71 1.76 1.79; Zn 32: -2.87 0.63 0.97; Zn 45: 1.19 -2.87 -0.18; Zn 70: -0.92 -2.39 1.80; O 118: 3.16 0.13 -0.18; Zn 64: 1.40 3.14 0.34; O 101: 2.53 -2.47 1.14; O 149: -0.24 -3.83 0.75; Zn 51: 3.55 0.72 1.66; O 82: 2.64 0.81 -2.87", "about_this_form": ["This form came from a search for H on metal, which usually isn't the lowest at this charge: in r²SCAN a hydroxyl beside a metal–metal bond is often lower."], "nuclei": [{"nucleus": "²H of atom 153", "is": "an H on metal", "neighbours_(and_how_many_O_each_metal_has)": "Zn at 1.55 Å (3 O), Zn at 1.83 Å (4 O), Zn at 2.13 Å (4 O); nearest O at 2.14 and 2.52 Å", "C_Q_MHz": {"r²SCAN": 0.073, "LAK": 0.075, "HSE06": 0.074}, "η": {"r²SCAN": 0.43, "LAK": 0.43, "HSE06": 0.46}}, {"nucleus": "¹⁷O of atom 82", "is": "the most changed O within 4 Å", "neighbours_(and_how_many_O_each_metal_has)": "Zn at 1.93 Å (4 O), Zn at 2.01 Å (5 O), In at 2.11 Å (6 O), Zn at 2.23 Å (4 O)", "from_the_defect_Å": 3.99, "in_the_perfect_film": "Zn at 1.96 Å (4 O), Zn at 2.01 Å (4 O), Zn at 2.03 Å (4 O), In at 2.14 Å (5 O)", "moved_from_there_Å": 0.15, "in_the_perfect_film_in_r²SCAN": {"C_Q_MHz": 1.75, "η": 0.63}, "C_Q_MHz": {"r²SCAN": 2.13, "LAK": 1.95, "HSE06": 2.29}, "η": {"r²SCAN": 0.43, "LAK": 0.44, "HSE06": 0.42}}, {"nucleus": "⁶⁷Zn of atom 36", "is": "the nearest metal to an H on metal", "neighbours": "O at 1.99, 2.00 and 2.02 Å; H at 1.55 Å; nearest metal Zn at 2.93 Å", "from_the_defect_Å": 1.55, "in_the_perfect_film": "O at 1.98, 1.99, 2.01 and 2.05 Å; nearest metal Zn at 2.78 Å", "moved_from_there_Å": 0.18, "in_the_perfect_film_in_r²SCAN": {"C_Q_MHz": 21.5, "η": 0.53}, "C_Q_MHz": {"r²SCAN": -15.5, "LAK": -16.1, "HSE06": -16.5}, "η": {"r²SCAN": 0.64, "LAK": 0.63, "HSE06": 0.61}}], "other_atoms_within_4_Å": {"columns": "the atom (and its neighbours), its distance from the defect in Å, C_Q in MHz in the perfect film in r²SCAN, the same here in r²SCAN, LAK and HSE06, and η here in r²SCAN", "rows": ["Zn 69 (4 O and 1 H, was 4 O) 1.83 -15.8 -18.2 -18.4 -18.9 0.85", "Zn 23 (4 O and 1 H, was 5 O) 2.13 23.6 24.6 25.2 25.0 0.92", "O 104 (Zn4) 2.14 -2.05 -1.90 -1.92 -1.89 0.69", "O 142 (Zn4) 2.52 -1.63 2.19 2.18 2.16 0.88", "O 95 (InZn4, was Zn4) 2.58 -1.45 2.63 2.47 2.71 0.51", "Zn 59 (4 O) 2.71 -14.4 -15.0 -15.3 -15.7 0.26", "O 79 (InZn3) 2.73 -2.61 -1.84 -1.80 -1.83 0.77", "O 129 (InZn3) 2.86 -2.20 -2.02 -1.91 -2.12 0.86", "O 145 (Zn5) 2.96 1.57 1.84 1.77 1.87 0.64", "O 152 (InZn3) 3.04 2.59 2.94 2.78 3.08 0.60", "Zn 32 (4 O) 3.10 14.6 14.0 14.4 14.3 0.29", "Zn 45 (4 O) 3.11 14.4 14.4 14.7 14.8 0.94", "Zn 70 (4 O) 3.13 -14.9 -15.0 -15.3 -15.6 0.78", "O 118 (InZn3) 3.16 3.44 3.20 3.03 3.32 0.36", "Zn 64 (4 O) 3.46 16.5 -17.8 -18.0 -18.5 0.43", "O 101 (Zn4) 3.71 1.81 1.70 1.65 1.73 0.66", "O 149 (InZn3) 3.91 3.54 3.39 3.18 3.53 0.71", "Zn 51 (5 O) 3.99 11.5 14.7 15.0 15.0 0.90"]}, "run_times": ["r²SCAN ground state, with core levels and field gradients, in VASP, 2 runs (153 to 154 atoms): 355 to 634 s each on 16 vCPUs (Intel Xeon).", "LAK ground state, with core levels and field gradients, in VASP (154 atoms): 419 s on 16 vCPUs (AMD EPYC).", "HSE06 ground state, with core levels and field gradients, in VASP (154 atoms): 1,940 s on 16 vCPUs (Intel Xeon)."]}